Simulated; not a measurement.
{"formula": "Zr6RuAs2", "space_group": "P-62m", "property": "Mössbauer parameters", "of": {"nucleus": "99Ru"}, "method": {"name": "r²SCAN", "program": "dft", "known_error": "In our tests its isomer shifts missed 11 measured ones by 0.06 mm/s on average, of a range of 1.9."}, "notes": ["The parameters are for atoms at rest. Velocities are for the γ ray of 89.4 keV. The coupling is eQVzz, for the excited level's tabulated quadrupole moment Q of +231 mb (Stone, IAEA, INDC(NDS)-0833, 2021).", "The isomer shift is against Ru metal, from the density at the nucleus by a straight line that is fitted to the measured shifts of 11 sites. Four of those are complex ions, which we calculated in salts of our own choice. We haven't compared this nucleus's calculated couplings with measured ones."], "structure": {"cell": {"a": 7.593, "c": 3.587}, "sites": [["Zr", "3f", 0.4145, 0, 0], ["Zr", "3g", 0.7454, 0, 0.5], ["Ru", "1a", 0, 0, 0], ["As", "2d", "1/3", "2/3", 0.5]], "relaxed_in": "r²SCAN", "starting_structure": "a calculated one from the Open Quantum Materials Database"}, "values": {"sites": {"Ru": {"isomer_shift_mm_per_s": 0.32, "quadrupole_coupling_mm_per_s": 1.24, "Vzz_1e21_V_per_m2": 16.0, "asymmetry": 0, "Vzz_axis": "along c"}}}, "ground_state": {"method": "r²SCAN", "program": "dft", "energy_above_hull_meV_per_atom": 62, "magnetic_order": "none"}, "notes_on_the_results": {"notes": ["By Löwdin's projections, Ru's d orbitals hold 7.39 electrons, and dxy + dx²−y² − (dxz + dyz)/2 − dz² is +0.04, with z along the axis of Vzz. These counts move charge from anions to cations, so they compare only between sites with like neighbours, and to about 0.03 electron. A positive imbalance makes Vzz more positive, but uneven p orbitals, which aren't counted, often outweigh it."]}, "run_times": {"this_property": ["r²SCAN single point with electric field gradients (9 atoms, 2,783 k-points): 20 s on 16 vCPUs (AMD EPYC).", "r²SCAN single point with electric field gradients (9 atoms, 1,458 k-points): 33 s on 4 vCPUs (AMD EPYC).", "r²SCAN single point (9 atoms, 686 k-points): 32 s on 4 vCPUs (AMD EPYC).", "Together these used 9.7 vCPU-minutes."]}}